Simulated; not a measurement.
{"formula": "BeAlSiO4(OH)", "space_group": "P2_1/c", "property": "the electronic and static permittivities, Born charges and optical vibrations at Γ", "method": {"name": "the dielectric response, starting from the crystal as relaxed in r²SCAN", "program": "our DFT code", "run_in": "r²SCAN", "as_run": ["Our DFT code calculated the response to a field and the vibrations at Γ by perturbation theory in r²SCAN, for the relaxed crystal."], "by_quantity": ["birefringence: r²SCAN, of the electrons alone, at long wavelengths; in size", "refractive index: r²SCAN, of the electrons alone, at long wavelengths"], "in_general": "Perturbation theory gives the electronic permittivity and, except in most magnets, the Born charges. Where it can't take the ground state's functional, another stands in. Harmonic vibrations give the ions' part. Against measurements, r²SCAN's electronic permittivity was typically 5% off (HSE06's 2%), at worst 31% high or 66% low, and the top frequency 3%. Across 120 crystals, r²SCAN's static permittivity was typically 4% off below 20, and 21% above. Our DFT code gives the electrons' response and force constants. A repeat uses VASP. Our own scripts take slopes where runs give only forces or Berry phases, impose symmetry and sum rules, find the modes, and apply Gonze and Lee's formulas."}, "notes": ["Our DFT code calculated the response to a field and the vibrations at Γ by perturbation theory in r²SCAN, for the relaxed crystal."], "values": {"electronic_permittivity": 2.74, "static_permittivity": 6.5, "refractive_index": 1.654, "birefringence": 0.019, "lowest_optical_vibration_at_Γ_in_cm⁻¹": 91, "highest_vibration_at_Γ_without_the_longitudinal_shift_in_cm⁻¹": 3736, "highest_vibration_at_Γ_with_the_longitudinal_shift_in_cm⁻¹": 3736}, "structure": {"cell": {"a": 4.632, "b": 14.327, "c": 4.778, "beta": 100.27}, "sites": [["Be", "4e", 0.043, 0.1989, 0.3263], ["Al", "4e", 0.4574, 0.555, 0.2486], ["H", "4e", 0.5119, 0.2046, 0.4776], ["Si", "4e", 0.0362, 0.6003, 0.6771], ["O", "4e", 0.0261, 0.7002, 0.8435], ["O", "4e", 0.1517, 0.6229, 0.3789], ["O", "4e", 0.2631, 0.5324, 0.8815], ["O", "4e", 0.2891, 0.0532, 0.8991], ["O", "4e", 0.3789, 0.1681, 0.3416]], "relaxed_in": "r²SCAN", "starting_structure": "a measured one from the Crystallography Open Database"}, "notes_on_the_results": {"notes": ["Electronic permittivity ε∞, with the ions held: 2.72 along b, and from 2.71 to 2.78 in the plane of a and c, with a mean of 2.74. Well below the gap and above the vibrations, the mean gives a refractive index of 1.654, and the birefringence is 0.019.", "Born charges in e, as means over directions, with their range over an element's sites: Be +1.89, Al +3.05, H +0.49, Si +3.21, O −1.84 to −1.42.", "Static permittivity, with the ions free and the cell held: 6.48 along b, and from 5.91 to 7.16 in the plane of a and c, with a mean of 6.52. Of the 3.78 that the ions add to the mean, 0.65 comes from the vibration at 394 cm⁻¹ (kinetic energy 61% O and 34% Al) and 0.31 from that at 442 cm⁻¹ (79% O and 11% Al). The polar vibrations' mean frequency, weighted by what each adds and taken over inverse squares, is 507 cm⁻¹. That leaves out those under 309 cm⁻¹, which together add only 0.05.", "Optical vibrations at Γ, without the longitudinal shift, run from 91 to 3736 cm⁻¹, and number 105. The lowest one's kinetic energy is 55% O, 22% Al and 20% Si, and the highest one's 94% H. With the field that a long polar wave brings, the highest frequency in any direction is 3736 cm⁻¹."]}, "run_times": {"this_calculation": ["Our DFT code, r²SCAN DFPT Γ-point phonons, permittivity and Born charges with their ground state (36 atoms, 30 k-points): 8.4 min on 16 vCPUs (AMD EPYC)."]}}